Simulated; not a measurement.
{"formula": "CdZnTe2", "space_group": "Cm", "property": "Seebeck coefficient against doping and temperature", "of": {"carriers": "electrons"}, "method": {"name": "Boltzmann equation at a constant relaxation time, on HSE06's bands with spin–orbit coupling, as our own script fitted them to its levels and r²SCAN's", "program": "The DFT code and BoltzTraP2 26.3.1"}, "notes": ["BoltzTraP2 interpolated the bands from 284 k-points that symmetry leaves distinct, and misses further points near the edges by about 1 meV.", "Each mass is that of one parabolic band with as many electrons and the same conductivity or Seebeck coefficient.", "The values without an axis are for grains of all orientations side by side. In so low a symmetry the axes are the conductivity's principal ones, which are found anew at each doping and temperature.", "While one sign of carrier conducts, the coefficient depends on how the relaxation time changes with energy, and not on its length. The second set of values has scattering in proportion to the density of states, which in doped crystals missed measurements by more, nearly always falling short, and sometimes had the wrong sign.", "Doping only moves the Fermi level in the static crystal's bands, which is crude at 10²¹ per cm³. Phonon drag and polarons are left out, and whether the crystal can be so doped or so heated isn't calculated.", "The remaining notes are on the crystal's structure and ground state.", "The gap in r²SCAN+rVV10 is typically 20 to 30% too narrow, by our tests.", "With spin–orbit coupling a gap in r²SCAN+rVV10 is usually too narrow, so it needn't be nearer the real one than the gap without."], "caution": "Some of these results are doubtful; see the notes after them.", "structure": {"cell": {"a": 14.74, "b": 4.433, "c": 7.747, "beta": 99.74}, "sites": [["Cd", "2a", 0, 0, 0], ["Cd", "2a", 0.2449, 0, 0.7371], ["Zn", "2a", 0.4938, 0, 0.4858], ["Zn", "2a", 0.7488, 0, 0.2468], ["Te", "2a", 0.1938, 0, 0.0712], ["Te", "2a", 0.4383, 0, 0.7911], ["Te", "2a", 0.6753, 0, 0.5347], ["Te", "2a", 0.9306, 0, 0.3174]], "relaxed_in": "r²SCAN+rVV10", "starting_structure": "a calculated one from the Alexandria database"}, "values": {"net_doping_per_cm3": [1e+18, 1e+19, 1e+20, 1e+21], "seebeck_coefficient_microvolt_per_K": {"300 K": [-214, -72, null, null], "600 K": [-303, -131, null, null], "900 K": [-361, -178, -74, null]}, "seebeck_coefficient_with_scattering_by_density_of_states_microvolt_per_K": {"300 K": [-165, -38, null, null], "600 K": [-246, -81, null, null], "900 K": [-297, -118, -4, null]}, "seebeck_coefficient_by_axis_microvolt_per_K": {"best conducting": {"300 K": [-214, -71, null, null], "600 K": [-303, -131, null, null], "900 K": [-361, -179, -77, null]}, "second": {"300 K": [-214, -72, null, null], "600 K": [-303, -131, null, null], "900 K": [-361, -179, -75, null]}, "third": {"300 K": [-214, -72, null, null], "600 K": [-303, -131, null, null], "900 K": [-360, -178, -70, null]}}, "conductivity_over_relaxation_time_1e18_per_ohm_m_s": {"300 K": [0.24, 2.2, null, null], "600 K": [0.22, 2.0, null, null], "900 K": [0.2, 1.9, 13, null]}, "conductivity_over_relaxation_time_by_axis_1e18_per_ohm_m_s": {"best conducting": {"300 K": [0.25, 2.2, null, null], "600 K": [0.23, 2.1, null, null], "900 K": [0.21, 1.9, 13, null]}, "second": {"300 K": [0.24, 2.2, null, null], "600 K": [0.22, 2.1, null, null], "900 K": [0.21, 1.9, 13, null]}, "third": {"300 K": [0.24, 2.1, null, null], "600 K": [0.22, 2.0, null, null], "900 K": [0.2, 1.9, 13, null]}}, "undoped_seebeck_coefficient_microvolt_per_K": {"900 K": -554}, "undoped_seebeck_coefficient_with_scattering_by_density_of_states_microvolt_per_K": {"900 K": -878}, "undoped_seebeck_coefficient_by_axis_microvolt_per_K": {"best conducting": {"900 K": -522}, "second": {"900 K": -568}, "third": {"900 K": -574}}, "undoped_conductivity_over_relaxation_time_1e18_per_ohm_m_s": {"900 K": 0.00021}, "undoped_conductivity_over_relaxation_time_by_axis_1e18_per_ohm_m_s": {"best conducting": {"900 K": 0.00021}, "second": {"900 K": 0.00021}, "third": {"900 K": 0.0002}}, "undoped_carriers_of_each_sign_per_cm3": {"900 K": 810000000000000.0}, "fermi_level_above_the_conduction_band_bottom_eV": {"300 K": [0.01, 0.14, null, null], "600 K": [-0.05, 0.12, null, null], "900 K": [-0.13, 0.09, 0.48, null]}, "conductivity_mass_in_electron_masses": {"300 K": [0.12, 0.13, null, null], "600 K": [0.13, 0.14, null, null], "900 K": [0.14, 0.15, 0.21, null]}, "seebeck_mass_in_electron_masses": {"300 K": [0.11, 0.11, null, null], "600 K": [0.11, 0.12, null, null], "900 K": [0.12, 0.12, 0.18, null]}, "highest_power_factor_over_relaxation_time_1e10_W_per_m_K2_s": {"300 K": 1.3, "600 K": 3.5, "900 K": 7.3}, "doping_at_that_power_factor_per_cm3": {"300 K": 3e+18, "600 K": 9e+18, "900 K": 1e+20}, "seebeck_coefficient_at_that_power_factor_microvolt_per_K": {"300 K": -136, "600 K": -136, "900 K": -74}, "with_a_coefficient_of_at_least_100_microvolt_per_K": {"highest_power_factor_over_relaxation_time_1e10_W_per_m_K2_s": {"900 K": 6.4}, "doping_at_that_power_factor_per_cm3": {"900 K": 2e+19}, "seebeck_coefficient_at_that_power_factor_microvolt_per_K": {"900 K": -130}}, "gap_of_these_bands_eV": 1.57}, "ground_state": {"method": "r²SCAN+rVV10", "program": "dft", "energy_above_hull_meV_per_atom": 8, "magnetic_order": "none"}, "notes_on_the_results": {"notes": ["The bands are r²SCAN's, corrected by a fit to HSE06's own levels at 37 k-points. Near the edges the fit misses a point that is left out of it by about 1 meV, on average.", "The bands have a gap of 1.57 eV, against a gap of 1.19 eV in r²SCAN with spin–orbit coupling.", "Within 0.3 eV of their bottom, the conduction bands have minima at Γ (one valley).", "The undoped values hang on the gap, and the coefficient above all on the assumption that electrons and holes have the same relaxation time. At 900 K they hold only for a perfect crystal, since a real one's defects can outnumber so few carriers. At 900 K the coefficient can be tens of μV/K off, since the sums count no state over 18 kT from the Fermi level. At 300 and 600 K the gap is too wide for the sums to give them.", "A null Seebeck coefficient at one doping is where the Fermi level would lie over 0.5 eV beyond the gap, which wasn't calculated.", "The highest power factor is sought among the dopings of 10¹⁷ to 10²¹ per cm³ that give the coefficient the carriers' own sign, and leave the Fermi level within 0.5 eV of the gap. At 900 K it is still rising at one of those limits. At 900 K its coefficient is under 100 μV/K in size, so the carriers' own conduction of heat would leave a poor thermoelectric."], "on_the_method": {"known_error": "In our only tests with gaps over 1 eV in r²SCAN, on three oxides and TiCoSb, whose gaps reach 2.2 eV, it fell short of all 14 measured coefficients, typically by a third."}}, "run_times": {"this_property": ["r²SCAN single point, 2 runs (8 atoms): 8 s (36 k-points) and 20 s (160 k-points) on 4 vCPUs (AMD EPYC).", "r²SCAN single point with band energies, 2 runs (8 atoms, 36 k-points): 9 s (bands at 11 k-points) and 29 s (bands at 100 k-points) on 4 vCPUs (AMD EPYC).", "r²SCAN+SOC single point with band energies, 5 runs (8 atoms, 36 k-points): from 12 s (bands at 7 k-points) to 42 s (bands at 104 k-points) on 16 vCPUs (AMD EPYC), summing to 2.2 min.", "Gaussian-process model of a hybrid's correction to the bands, 3 runs: 1 to 2 s each on 4 vCPUs (AMD EPYC), summing to 5 s.", "HSE06+SOC single point with band energies, 2 runs (8 atoms, 16 k-points, light settings): 3.6 min (bands at 18 k-points) and 3.7 min (bands at 12 k-points) on 16 vCPUs (AMD EPYC).", "BoltzTraP2, band interpolation and Boltzmann transport (8 atoms, 16 bands, 284 irreducible k-points): 17 s on 4 vCPUs (AMD EPYC).", "BoltzTraP2, band interpolation and search for valleys (8 atoms, 16 bands, 284 irreducible k-points): 11 s on 4 vCPUs (Intel Xeon).", "Together these used 2.6 vCPU-hours."]}}